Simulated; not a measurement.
{"formula": "FrLi2Bi", "space_group": "Pmmn", "property": "electric field gradients and quadrupole couplings", "method": {"name": "r²SCAN+rVV10", "program": "dft", "known_error": "In our tests on 74 crystals, 83 quadrupole couplings of various elements lay typically 10% from the measured ones, and within 25% four times in five, though small ones can be far off."}, "notes": ["The gradients are for atoms at rest. Vzz is the tensor's principal value of largest size. A coupling is the size of eQVzz/h, for the isotope's tabulated quadrupole moment Q (Stone, IAEA, INDC(NDS)-0833, 2021, and for Bi arXiv:2503.19488). The gradients are calculated with harder PAW data than usual, which can change the gradients at elements other than Bi by about a tenth.", "Spin–orbit coupling is left out, which can move the gradients at and beside Bi. In our tests it moved some heavy elements' by next to nothing, and Bi's in Bi₂Se₃ by over half.", "The remaining notes are on the crystal's structure and ground state.", "Nearly all the compounds of Fr from which the hull is built are copies of like elements' compounds, so a missing competing phase is likelier than usual.", "The ground state's two gaps alone don't show whether spin–orbit coupling has inverted the bands.", "Without spin–orbit coupling, the gap in r²SCAN+rVV10 of a compound of Pb, Bi or Po can be far wider than the real one, as it is in PbTe and Bi₂Te₃.", "With spin–orbit coupling a gap in r²SCAN+rVV10 is usually too narrow, unless the bands are inverted, so it needn't be nearer the real one than the gap without."], "values": {"sites": {"Fr": {"Vzz_1e21_V_per_m2": -14.5, "asymmetry": 0.37}, "Li": {"Vzz_1e21_V_per_m2": 0.23, "asymmetry": 0.01, "isotope": "7Li", "quadrupole_coupling_size_MHz": 0.22, "highest_NQR_line_MHz": 0.11}, "Bi": {"Vzz_1e21_V_per_m2": 14.8, "asymmetry": 0.47, "Vzz_axis": "along c", "isotope": "209Bi", "quadrupole_coupling_size_MHz": 151, "highest_NQR_line_MHz": 24.8}}}, "structure": {"origin_choice": 2, "cell": {"a": 4.899, "b": 7.618, "c": 7.24}, "sites": [["Fr", "2a", 0.25, 0.25, 0.0997], ["Li", "4e", 0.25, 0.0632, 0.5781], ["Bi", "2b", 0.25, 0.75, 0.3586]], "relaxed_in": "r²SCAN+rVV10", "starting_structure": "a guess, made by putting other elements into another crystal's structure, with its cell estimated from like compounds, by learned potentials and a fit to DFT's volumes"}, "ground_state": {"method": "r²SCAN+rVV10", "program": "dft", "energy_above_hull_meV_per_atom": 0, "magnetic_order": "none"}, "notes_on_the_results": {"notes": ["By Löwdin's projections, Bi's p orbital along the axis of Vzz holds 1.60 electrons, and the two across it 1.61 each on average. These counts move charge from anions to cations, so they compare only between sites with like neighbours, and to about 0.03 electron. In our tests an imbalance of under 0.2 electron followed the gradient poorly."]}, "run_times": {"this_property": ["r²SCAN+rVV10 single point with electric field gradients (8 atoms, 144 k-points, 800 eV cutoff): 65 s on 4 vCPUs (Intel Xeon).", "r²SCAN+rVV10 single point (8 atoms, 144 k-points): 46 s on 4 vCPUs (Intel Xeon).", "Together these used 7.4 vCPU-minutes."]}}